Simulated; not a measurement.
{"material": "amorphous HfO₂", "defect": "C in place of Hf", "method": "These results are calculated by density functional theory, in the hybrid HSE06 unless a key names another functional. The film is modelled by 6 periodic cells, with no surface, which were chosen from 12 for a low energy and a wide gap. First the learned potential PET-MAD-S 1.6 quenched them from the melt at about 70 K/ps, with springs to keep hot anions from pairing. r²SCAN then aged each by keeping whichever of over 100 local disturbances lowered it, and r²SCAN+rVV10 relaxed it to zero stress. Plain r²SCAN then relaxed its atoms once more. Each site is a random Hf atom of a cell. The film only relaxes about the defect, and isn't melted or annealed with it, so an impurity that was there during growth may be bonded otherwise. Our plane-wave PAW DFT code relaxed each charge at fixed volume and spin, first in r²SCAN (500 eV) from distorted starts and from the neighbouring charges' structures, and then in HSE06 (450 eV) from the best of those, at Γ. Spin–orbit coupling and zero-point motion are left out. Charged cells have Kumagai and Oba's correction, and vertical levels that of Gake et al., both in our own code, with the film's dielectric constants from perturbation theory in r²SCAN, at Γ in one to three of its cells.", "known_error": "In our tests, mostly on vacancies, H and main-group guests in oxides and nitrides, a site's thermodynamic level in HSE06 moved by 0.05 eV in VASP at the same structures (root mean square), by 0.2 in a cell four times as large, and by 0.2 with 60% more starts, which moved a mean of six sites by 0.1. Most hardly moved, and a few by 1 eV or more. Those starts moved HSE06's vertical levels by 0.4 eV, and formation energies in both HSE06 and r²SCAN by 0.2, apart from two sites in Si₃N₄. Where we compared them, HSE06's gaps of such cells lay from about 1.5 eV under measured ones (SiO₂ and AlN) to about 1 over (Nb₂O₅), so whether a level near an edge is in a real film's gap isn't settled.", "check_against_measurements": "In HSE06, eleven vertical levels in amorphous oxides were 0.9 eV from measured absorption, photoemission and detrapping energies (root mean square), which misses our bar of 0.6, though an absorption also has the attraction that these leave out. The error in a change was 1.2 eV, against 2.1 for predicting none. HSE06's thermodynamic levels in two silicate glasses failed against redox potentials in melts: under 80% of pairs were in order, and changes were worse than predicting none. A melt compensates each charge and these cells don't, and the errors follow the defect's charge, by about 1 eV for each unit.", "definitions": "A level is the Fermi level at which two relaxed charges are equal in energy, whatever barrier lies between them. A vertical level keeps the atoms of its first charge, and has no attraction between electron and hole. Each method's edges are its own highest filled and lowest empty levels of the same cell with nothing added. They can be tail states, and they and the film's own traps can lie on the miscoordinated atoms that a fast quench leaves. U is the level at which a charge gains an electron less that at which it loses one. It is given only at sites where every carrier is on or beside the defect, and the spin on the C changes in both steps with no bond between anions made or broken, so its mean needn't be the difference of the mean levels. A carrier counts as spread if under about half of it lies in a sphere of 15 atoms' volume. So small a cell can't hold a shallow, hydrogen-like state. A state with no unpaired electron is spin-restricted. Each method has its own state of each charge, which is the lowest that it found, except that one with a spread carrier has to be 0.7 eV lower to count, and one with a carrier trapped elsewhere 0.5 eV. Charges that weren't tried can be lower, as the film itself can trap further carriers. A bond is any contact within 0.45 Å of the covalent radii's sum that no third atom bridges at over 80°. Formation energies have the Fermi level at the method's own valence edge, and exchange atoms with graphite and hcp Hf. They leave out what the glass itself gained, where undoing the defect shows a gain. If the C held all the change, its formal valence would be the charge plus 4. An atom's spin or share is that in its Voronoi cell.", "charges_tried": ["+1", "0", "−1", "−2"], "site": "5 of 6", "place_angstrom": [1.15, 1.34, 0.29], "bonds_of_the_Hf_that_was_there_in_r2scan": "O at 2.09, O at 2.16, O at 2.16, O at 2.17, O at 2.19, O at 2.23, O at 2.29, O at 2.58 Å", "the_host_cells_atoms_by_number_of_bonds_in_r2scan": {"Hf": {"5": 1, "6": 17, "7": 16, "8": 1, "9": 1}, "O": {"2": 2, "3": 48, "4": 22}}, "structure_before_relaxing_made_from_the_r2scan_host": {"lattice_angstrom": [[11.121, 0.202, -0.323], [0.203, 11.042, -0.149], [-0.323, -0.149, 10.817]], "positions_angstrom": {"Hf1": [4.98, 5.27, 3.17], "Hf2": [10.66, 5.91, 9.07], "Hf3": [10.78, 9.32, 4.62], "Hf4": [8.72, 0.39, 9.89], "Hf5": [2.32, 7.56, 9.04], "Hf6": [1.1, 0.61, 3.82], "Hf7": [5.89, 2.84, 9.09], "Hf8": [9.4, 3.11, 7.99], "Hf9": [2.0, 3.44, 8.98], "Hf10": [10.93, 4.09, 4.29], "Hf11": [3.6, 10.79, 1.56], "Hf12": [7.27, 9.58, 3.83], "Hf13": [7.41, 6.51, 8.43], "Hf14": [3.95, 2.83, 0.96], "Hf15": [3.06, 3.45, 5.33], "Hf16": [5.07, 8.08, 0.46], "Hf17": [4.77, 7.04, 6.09], "Hf18": [9.9, 5.91, 1.85], "Hf19": [1.32, 6.04, 6.31], "Hf20": [9.69, 2.65, 1.61], "Hf21": [2.74, 8.35, 3.7], "Hf22": [10.43, 8.99, 8.41], "Hf23": [6.66, 0.23, 1.15], "Hf24": [2.11, 5.66, 0.87], "Hf25": [8.87, 1.4, 5.24], "Hf26": [3.83, 10.67, 5.91], "Hf27": [0.79, 0.04, 7.75], "Hf28": [7.2, 9.42, 6.94], "Hf29": [5.41, 1.33, 4.02], "Hf30": [8.52, 8.48, 0.38], "Hf31": [6.93, 5.32, 0.62], "Hf32": [4.43, 10.72, 9.2], "Hf33": [6.43, 3.91, 5.71], "Hf34": [0.59, 8.79, 1.26], "Hf35": [8.18, 6.65, 5.09], "O36": [8.67, 4.35, 1.07], "O37": [10.14, 7.97, 1.64], "O38": [5.57, 1.1, 10.1], "O39": [9.6, 5.77, 3.84], "O40": [1.12, 7.64, 5.08], "O41": [0.56, 7.69, 10.29], "O42": [5.56, 6.47, 1.66], "O43": [5.19, 10.17, 0.38], "O44": [9.01, 8.42, 4.2], "O45": [1.25, 2.38, 4.8], "O46": [3.94, 3.25, 9.78], "O47": [5.96, 7.8, 7.59], "O48": [0.91, 9.47, 3.23], "O49": [6.46, 4.76, 9.46], "O50": [1.7, 5.43, 9.55], "O51": [2.92, 0.15, 7.9], "O52": [0.31, 6.98, 7.92], "O53": [10.58, -0.02, 9.11], "O54": [3.12, 10.57, 3.61], "O55": [3.07, 6.75, 7.3], "O56": [9.07, 7.45, 9.44], "O57": [3.5, 6.95, 0.02], "O58": [9.49, 2.67, 3.74], "O59": [3.82, 1.52, 5.39], "O60": [0.0, 3.83, 8.78], "O61": [4.81, 3.33, 3.99], "O62": [5.56, 10.47, 4.6], "O63": [1.73, 7.18, 2.15], "O64": [0.06, 5.55, 0.54], "O65": [4.97, 1.23, 2.02], "O66": [7.13, 9.21, 1.81], "O67": [4.55, 5.03, 5.66], "O68": [10.21, 1.58, 6.78], "O69": [8.44, 3.38, 6.28], "O70": [6.57, 8.01, 5.03], "O71": [6.51, 7.24, 10.26], "O72": [10.36, 2.31, -0.39], "O73": [5.53, 10.49, 7.42], "O74": [10.8, 5.14, 6.0], "O75": [7.87, 2.03, 8.84], "O76": [2.0, 3.34, 0.27], "O77": [7.16, 0.42, 3.14], "O78": [8.53, 7.67, 6.91], "O79": [7.39, 10.06, 10.35], "O80": [1.75, 4.89, 4.66], "O81": [3.7, 8.69, 5.56], "O82": [8.36, -1.0, 8.35], "O83": [6.99, 5.67, 6.59], "O84": [2.42, 1.56, 2.18], "O85": [3.38, 4.58, 2.01], "O86": [4.05, 6.82, 4.01], "O87": [1.18, 1.61, 9.02], "O88": [6.84, 5.29, 4.09], "O89": [5.77, 3.83, 1.31], "O90": [3.92, 8.78, 2.04], "O91": [2.39, 3.99, 7.09], "O92": [8.87, 5.04, 8.53], "O93": [8.27, 1.39, 0.86], "O94": [10.12, 9.84, -0.04], "O95": [8.08, 10.58, 5.48], "O96": [11.11, 1.24, 1.8], "O97": [1.44, 9.28, 8.47], "O98": [1.82, 10.35, 0.72], "O99": [5.49, 3.0, 7.24], "O100": [10.67, 9.74, 6.53], "O101": [1.69, 10.79, 5.66], "O102": [6.91, 2.06, 5.01], "O103": [10.45, 11.26, 4.11], "O104": [3.31, 0.96, -0.1], "O105": [8.13, 6.72, 1.45], "O106": [3.96, 8.71, 9.39], "O107": [11.02, 4.19, 2.27], "C108": [1.15, 1.34, 0.29]}}, "gap_in_hse06_ev": 5.72, "gap_in_r2scan_ev": 4.56, "levels": [{"charges": "+1/0", "above_valence_edge_in_hse06_ev": 1.19, "below_conduction_edge_in_hse06_ev": 4.53, "above_valence_edge_in_r2scan_ev": 0.47, "notes_on_hse06": ["Here a carrier lies mainly on the film's atoms beyond the defect's first neighbours at charge +1, in a trap that the film has anyway or that the defect made."]}, {"charges": "0/−1", "above_valence_edge_in_hse06_ev": 4.46, "below_conduction_edge_in_hse06_ev": 1.26, "above_valence_edge_in_r2scan_ev": 3.55}, {"charges": "−1/−2", "above_valence_edge_in_hse06_ev": 3.12, "below_conduction_edge_in_hse06_ev": 2.6, "above_valence_edge_in_r2scan_ev": 2.23}, {"charges": "0/−2", "above_valence_edge_in_hse06_ev": 3.79, "below_conduction_edge_in_hse06_ev": 1.93, "above_valence_edge_in_r2scan_ev": 2.89}], "vertical_levels": [{"from_charge": "−1", "to_charge": "0", "above_valence_edge_in_hse06_ev": 1.73, "below_conduction_edge_in_hse06_ev": 3.98}, {"from_charge": "−1", "to_charge": "−2", "above_valence_edge_in_hse06_ev": 5.24, "below_conduction_edge_in_hse06_ev": 0.47}, {"from_charge": "−2", "to_charge": "−1", "above_valence_edge_in_hse06_ev": 0.28, "below_conduction_edge_in_hse06_ev": 5.44}], "u_by_charge_in_hse06_ev": {"−1": -1.34}, "states_in_hse06": [{"charge": "+1", "unpaired_electrons": 1, "carriers": "some trapped elsewhere in the film", "lowest_of_the_charges_tried_at_fermi_levels": "below 1.19 eV", "formation_energy_in_r2scan_ev": 8.27, "correction_included_in_hse06_ev": -0.24, "bonds_of_the_added_C": "O at 1.23, O at 1.28, O at 1.30 Å", "atoms_with_most_spin": [{"atom": "O84", "spin": 0.85, "from_the_added_atom_angstrom": 4.4, "bonds": "Hf at 2.22, Hf at 2.33, Hf at 2.43 Å"}], "unpaired_electrons_tried_in_either_method": [1], "starts": {"HSE06": 3, "r²SCAN": 14}, "largest_force_ev_per_angstrom": 0.036, "relaxed_positions_of_atoms_that_moved_over_0.15_angstrom": {"Hf1": [4.86, 5.4, 3.24], "Hf3": [10.72, 9.14, 4.52], "Hf4": [8.26, 0.6, 9.64], "Hf7": [5.88, 2.98, 9.16], "Hf8": [9.3, 3.57, 7.43], "Hf10": [10.73, 3.89, 4.45], "Hf13": [7.26, 6.63, 8.45], "Hf20": [9.94, 2.65, 1.55], "Hf22": [10.14, 8.85, 8.3], "Hf23": [6.79, 0.25, 1.23], "Hf25": [8.74, 1.2, 4.81], "Hf27": [0.86, -0.24, 7.65], "Hf28": [7.05, 9.42, 6.85], "Hf33": [6.24, 4.04, 5.69], "Hf35": [8.13, 6.47, 5.17], "O38": [6.03, 0.99, 9.83], "O41": [0.7, 7.37, 10.44], "O43": [5.36, 10.17, 0.35], "O44": [8.93, 8.26, 4.19], "O46": [3.86, 3.02, 9.53], "O47": [5.84, 8.0, 7.71], "O49": [6.49, 4.92, 9.42], "O50": [1.65, 5.38, 9.37], "O52": [0.14, 6.96, 7.96], "O53": [10.21, 0.6, 8.52], "O57": [3.59, 6.84, -0.12], "O58": [9.3, 2.6, 3.46], "O60": [-0.2, 3.67, 8.93], "O61": [4.95, 3.4, 3.97], "O63": [1.89, 7.22, 2.15], "O66": [7.29, 9.3, 1.85], "O67": [4.32, 5.06, 5.54], "O68": [9.96, 2.23, 6.03], "O69": [8.28, 4.42, 5.88], "O72": [10.61, 2.01, -0.54], "O73": [5.48, 10.62, 7.34], "O74": [10.78, 4.9, 6.24], "O75": [7.98, 2.38, 8.6], "O76": [2.16, 3.61, 0.23], "O77": [7.29, 0.48, 3.24], "O79": [7.55, 10.06, 10.46], "O80": [1.54, 4.83, 4.74], "O82": [8.22, -0.96, 8.27], "O83": [6.47, 5.89, 6.67], "O84": [2.63, 1.68, 2.35], "O86": [4.08, 6.96, 4.08], "O87": [0.96, 1.41, 9.2], "O88": [6.72, 5.49, 4.07], "O89": [5.87, 3.62, 0.64], "O90": [4.15, 8.81, 2.09], "O91": [2.31, 3.86, 7.09], "O92": [8.82, 5.27, 8.38], "O93": [8.39, 1.44, 0.77], "O94": [10.35, 9.77, -0.49], "O96": [11.26, 1.24, 1.9], "O97": [1.13, 9.27, 8.7], "O98": [2.06, 10.12, 0.74], "O99": [5.5, 3.2, 7.3], "O102": [6.94, 2.15, 5.22], "O103": [10.48, 11.11, 4.04], "O104": [3.61, 0.99, -0.09], "O106": [3.83, 8.8, 9.46], "C108": [0.09, 1.35, -1.2]}}, {"charge": "0", "unpaired_electrons": 0, "lowest_of_the_charges_tried_at_fermi_levels": "above 1.19 eV and below 3.79 eV", "formation_energy_in_r2scan_ev": 8.74, "bonds_of_the_added_C": "O at 1.23, O at 1.28, O at 1.30 Å", "unpaired_electrons_tried_in_either_method": [0], "starts": {"HSE06": 1, "r²SCAN": 11}, "largest_force_ev_per_angstrom": 0.017, "relaxed_positions_of_atoms_that_moved_over_0.15_angstrom": {"Hf1": [4.86, 5.41, 3.24], "Hf3": [10.73, 9.18, 4.53], "Hf4": [8.25, 0.6, 9.63], "Hf7": [5.82, 2.98, 9.2], "Hf8": [9.28, 3.57, 7.45], "Hf10": [10.71, 3.9, 4.46], "Hf13": [7.25, 6.62, 8.46], "Hf15": [2.91, 3.43, 5.25], "Hf20": [9.93, 2.62, 1.57], "Hf22": [10.16, 8.87, 8.32], "Hf23": [6.84, 0.22, 1.25], "Hf25": [8.75, 1.2, 4.81], "Hf27": [0.87, -0.22, 7.64], "Hf28": [7.04, 9.42, 6.87], "Hf33": [6.23, 4.03, 5.7], "Hf35": [8.13, 6.48, 5.19], "O38": [6.04, 0.98, 9.79], "O41": [0.69, 7.39, 10.45], "O43": [5.39, 10.17, 0.36], "O44": [8.95, 8.27, 4.21], "O46": [3.83, 3.0, 9.52], "O47": [5.84, 7.99, 7.73], "O49": [6.48, 4.91, 9.45], "O50": [1.65, 5.4, 9.36], "O52": [0.15, 6.98, 7.97], "O53": [10.22, 0.63, 8.52], "O57": [3.59, 6.85, -0.11], "O58": [9.27, 2.63, 3.48], "O60": [-0.2, 3.68, 8.92], "O61": [4.95, 3.41, 3.95], "O63": [1.89, 7.24, 2.15], "O65": [5.23, 1.25, 2.03], "O66": [7.32, 9.28, 1.87], "O67": [4.31, 5.04, 5.55], "O68": [9.96, 2.26, 6.03], "O69": [8.27, 4.42, 5.89], "O70": [6.52, 8.08, 5.16], "O72": [10.65, 2.03, -0.53], "O73": [5.48, 10.61, 7.34], "O74": [10.76, 4.94, 6.23], "O75": [7.99, 2.38, 8.6], "O76": [2.14, 3.64, 0.24], "O77": [7.35, 0.46, 3.26], "O79": [7.56, 10.04, 10.44], "O80": [1.52, 4.85, 4.74], "O82": [8.24, -0.96, 8.26], "O83": [6.46, 5.88, 6.68], "O84": [2.75, 1.62, 2.4], "O86": [4.07, 6.95, 4.11], "O87": [0.97, 1.42, 9.19], "O88": [6.71, 5.5, 4.09], "O89": [5.78, 3.65, 0.7], "O90": [4.19, 8.81, 2.12], "O91": [2.3, 3.84, 7.07], "O92": [8.82, 5.27, 8.39], "O93": [8.39, 1.45, 0.74], "O94": [10.37, 9.79, -0.5], "O96": [11.11, 1.13, 1.92], "O97": [1.14, 9.29, 8.71], "O98": [2.12, 10.09, 0.79], "O99": [5.53, 3.2, 7.32], "O102": [6.93, 2.15, 5.2], "O104": [3.62, 0.99, -0.08], "O106": [3.83, 8.8, 9.46], "C108": [0.1, 1.37, -1.2]}}, {"charge": "−1", "unpaired_electrons": 1, "carriers": "on or beside the defect", "formation_energy_in_r2scan_ev": 12.29, "correction_included_in_hse06_ev": 0.36, "bonds_of_the_added_C": "O at 1.31, O at 1.36, O at 1.36 Å", "atoms_with_most_spin": [{"atom": "C108", "spin": 0.51}, {"atom": "O72", "spin": 0.11, "from_the_added_atom_angstrom": 1.3, "bonds": "C at 1.31, Hf at 2.24, Hf at 2.33 Å"}], "unpaired_electrons_tried_in_either_method": [1], "starts": {"HSE06": 2, "r²SCAN": 15}, "largest_force_ev_per_angstrom": 0.019, "relaxed_positions_of_atoms_that_moved_over_0.15_angstrom": {"Hf3": [10.71, 9.03, 4.44], "Hf4": [8.57, 0.49, 9.61], "Hf8": [9.32, 3.49, 7.4], "Hf9": [2.19, 3.39, 9.03], "Hf10": [10.7, 3.83, 4.48], "Hf12": [7.19, 9.42, 3.81], "Hf13": [7.27, 6.58, 8.45], "Hf14": [3.82, 2.85, 1.13], "Hf15": [2.92, 3.4, 5.19], "Hf18": [9.94, 5.86, 1.99], "Hf19": [1.22, 5.91, 6.44], "Hf20": [9.98, 2.6, 1.5], "Hf21": [2.86, 8.41, 3.61], "Hf22": [10.1, 8.95, 8.18], "Hf23": [6.84, 0.26, 1.17], "Hf25": [8.73, 1.11, 4.76], "Hf27": [0.76, -0.17, 7.75], "Hf28": [6.91, 9.4, 6.83], "Hf33": [6.22, 3.99, 5.63], "Hf35": [8.1, 6.45, 5.19], "O38": [5.89, 1.02, 9.9], "O39": [9.68, 5.69, 4.02], "O40": [1.01, 7.45, 5.15], "O41": [0.75, 7.33, 10.46], "O43": [5.34, 10.21, 0.34], "O44": [8.87, 8.2, 4.16], "O46": [4.05, 3.16, 9.68], "O47": [5.81, 7.91, 7.69], "O50": [1.61, 5.34, 9.27], "O51": [2.79, 0.16, 8.0], "O52": [0.1, 6.95, 7.95], "O53": [10.14, 0.05, 8.45], "O57": [3.62, 6.82, -0.13], "O58": [9.31, 2.55, 3.45], "O60": [-0.22, 3.57, 9.22], "O63": [1.91, 7.24, 2.14], "O65": [5.23, 1.26, 2.02], "O66": [7.27, 9.26, 1.81], "O67": [4.31, 5.0, 5.54], "O68": [9.93, 2.16, 6.0], "O69": [8.27, 4.34, 5.89], "O72": [10.57, 2.15, -0.61], "O73": [5.38, 10.59, 7.37], "O74": [10.82, 4.71, 6.4], "O75": [8.0, 2.25, 8.54], "O76": [2.2, 3.66, 0.22], "O77": [7.31, 0.4, 3.22], "O79": [7.63, 10.07, 10.45], "O80": [1.46, 4.78, 4.8], "O82": [8.03, -1.1, 8.29], "O83": [6.46, 5.8, 6.68], "O84": [2.78, 1.67, 2.46], "O85": [3.23, 4.68, 2.19], "O87": [0.86, 1.67, 8.96], "O88": [6.72, 5.42, 4.07], "O89": [5.66, 3.96, 1.37], "O90": [4.21, 8.87, 2.12], "O91": [2.41, 3.77, 7.07], "O92": [8.84, 5.2, 8.4], "O93": [8.43, 1.46, 0.7], "O94": [10.35, 9.71, -0.42], "O95": [8.07, 10.4, 5.39], "O96": [11.16, 1.11, 1.9], "O97": [1.19, 9.21, 8.63], "O98": [2.13, 10.06, 0.76], "O100": [10.68, 9.58, 6.33], "O103": [10.45, 11.02, 4.01], "O104": [3.54, 1.09, -0.05], "O106": [3.83, 8.81, 9.44], "O107": [11.01, 4.12, 2.43], "C108": [0.03, 2.37, -1.38]}}, {"charge": "−2", "unpaired_electrons": 0, "carriers": "on or beside the defect", "lowest_of_the_charges_tried_at_fermi_levels": "above 3.79 eV", "formation_energy_in_r2scan_ev": 14.52, "correction_included_in_hse06_ev": 0.84, "bonds_of_the_added_C": "O at 1.29, O at 1.30, Hf at 2.58 Å", "unpaired_electrons_tried_in_either_method": [0, 2], "starts": {"HSE06": 1, "r²SCAN": 20}, "largest_force_ev_per_angstrom": 0.016, "relaxed_positions_of_atoms_that_moved_over_0.15_angstrom": {"Hf3": [10.64, 9.05, 4.34], "Hf4": [8.7, 0.46, 9.57], "Hf6": [1.32, 0.49, 3.97], "Hf7": [5.81, 2.96, 9.31], "Hf8": [9.37, 3.48, 7.5], "Hf9": [1.8, 3.32, 8.96], "Hf10": [10.67, 3.82, 4.5], "Hf11": [3.82, 10.97, 1.55], "Hf12": [7.03, 9.34, 3.66], "Hf13": [7.25, 6.65, 8.41], "Hf14": [3.81, 2.82, 0.87], "Hf15": [2.91, 3.43, 5.36], "Hf18": [10.02, 5.99, 2.03], "Hf19": [1.18, 5.93, 6.42], "Hf20": [9.82, 2.8, 1.5], "Hf21": [3.1, 8.47, 3.4], "Hf22": [10.14, 8.95, 8.07], "Hf23": [6.88, 0.31, 1.12], "Hf25": [8.73, 1.06, 4.71], "Hf27": [0.86, -0.17, 7.71], "Hf28": [6.98, 9.46, 6.69], "Hf30": [8.75, 8.56, 0.32], "Hf33": [6.28, 3.96, 5.74], "Hf34": [0.81, 8.91, 1.14], "Hf35": [8.09, 6.44, 5.16], "O37": [10.38, 8.12, 1.69], "O38": [5.8, 1.06, 10.02], "O39": [9.64, 5.63, 4.0], "O40": [0.72, 7.36, 5.13], "O41": [0.8, 7.35, 10.57], "O43": [5.43, 10.17, 0.38], "O44": [8.81, 8.12, 4.01], "O46": [3.81, 2.98, 9.56], "O47": [5.82, 8.0, 7.63], "O48": [1.14, 9.4, 3.26], "O49": [6.5, 4.94, 9.44], "O50": [1.58, 5.4, 9.35], "O51": [2.89, -0.24, 8.02], "O52": [0.1, 6.94, 7.97], "O53": [10.22, 0.09, 8.39], "O54": [3.37, 10.61, 3.6], "O55": [2.93, 6.81, 7.26], "O57": [3.66, 6.76, -0.09], "O58": [9.28, 2.53, 3.37], "O60": [-0.3, 3.67, 9.18], "O62": [5.72, 10.53, 4.87], "O63": [1.99, 7.08, 2.25], "O65": [5.2, 1.28, 2.02], "O66": [7.61, 9.42, 1.76], "O67": [4.36, 4.99, 5.53], "O68": [9.83, 2.23, 5.92], "O69": [8.28, 4.37, 5.92], "O71": [6.47, 7.37, 10.35], "O72": [10.86, 1.4, -0.08], "O73": [5.52, 10.65, 7.44], "O74": [10.83, 4.73, 6.33], "O75": [8.17, 2.25, 8.7], "O76": [2.09, 3.6, 0.21], "O79": [7.63, 10.12, 10.32], "O80": [1.51, 4.77, 4.78], "O82": [8.1, -1.03, 8.17], "O83": [6.45, 5.85, 6.67], "O84": [2.69, 1.6, 2.33], "O87": [1.11, 1.71, 8.14], "O89": [5.82, 3.72, 0.68], "O90": [5.04, 8.91, 2.56], "O92": [8.8, 5.25, 8.33], "O93": [8.44, 1.51, 0.69], "O94": [10.38, 9.7, -0.46], "O95": [8.2, 10.28, 5.2], "O96": [11.23, 1.16, 1.97], "O97": [1.15, 9.18, 8.74], "O98": [2.89, 9.22, 1.22], "O99": [5.63, 3.14, 7.39], "O100": [10.74, 9.58, 6.24], "O102": [6.95, 2.07, 5.19], "O103": [10.58, 11.1, 3.96], "O105": [8.34, 6.78, 1.34], "O107": [11.01, 4.15, 2.42], "C108": [0.29, 0.43, 1.12]}}]}